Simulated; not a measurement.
{"material": "amorphous SiO₂", "defect": "As in place of Si", "method": "These results are calculated by density functional theory, in the hybrid HSE06 unless a key names another functional. The film is modelled by 6 periodic cells, with no surface, which were chosen from 12 for a low energy, a wide gap and few dangling bonds. First the learned potential PET-MAD-S 1.6 quenched them from the melt at about 80 K/ps, with springs to keep hot anions from pairing. r²SCAN then aged each by keeping whichever of over 100 local disturbances lowered it, and r²SCAN+rVV10 relaxed it to zero stress. Plain r²SCAN then relaxed its atoms once more. Each site is a random Si atom of a cell. The film only relaxes about the defect, and isn't melted or annealed with it, so an impurity that was there during growth may be bonded otherwise. Our plane-wave PAW DFT code relaxed each charge at fixed volume and spin, first in r²SCAN (500 eV) from distorted starts and from the neighbouring charges' structures, and then in HSE06 (450 eV) from the best of those, at the k-point (¼, ¼, ¼), with Γ too for the band edges. Spin–orbit coupling and zero-point motion are left out. Charged cells have Kumagai and Oba's correction, and vertical levels that of Gake et al., both in our own code, with the film's dielectric constants from perturbation theory in r²SCAN, at Γ in one to three of its cells.", "known_error": "In our tests, mostly on vacancies, H and main-group guests in oxides and nitrides, a site's thermodynamic level in HSE06 moved by 0.05 eV in VASP at the same structures (root mean square), by 0.2 in a cell four times as large, and by 0.2 with 60% more starts, which moved a mean of six sites by 0.1. Most hardly moved, and a few by 1 eV or more. Those starts moved HSE06's vertical levels by 0.4 eV, and formation energies in both HSE06 and r²SCAN by 0.2, apart from two sites in Si₃N₄. Where we compared them, HSE06's gaps of such cells lay from about 1.5 eV under measured ones (SiO₂ and AlN) to about 1 over (Nb₂O₅), so whether a level near an edge is in a real film's gap isn't settled.", "check_against_measurements": "In HSE06, eleven vertical levels in amorphous oxides were 0.9 eV from measured absorption, photoemission and detrapping energies (root mean square), which misses our bar of 0.6, though an absorption also has the attraction that these leave out. The error in a change was 1.2 eV, against 2.1 for predicting none. HSE06's thermodynamic levels in two silicate glasses failed against redox potentials in melts: under 80% of pairs were in order, and changes were worse than predicting none. A melt compensates each charge and these cells don't, and the errors follow the defect's charge, by about 1 eV for each unit.", "warnings": ["Some of these results are doubtful; see the notes after them."], "definitions": "A level is the Fermi level at which two relaxed charges are equal in energy, whatever barrier lies between them. A vertical level keeps the atoms of its first charge, and has no attraction between electron and hole. Each method's edges are its own highest filled and lowest empty levels of the same cell with nothing added. They can be tail states, and they and the film's own traps can lie on the miscoordinated atoms that a fast quench leaves. U is the level at which a charge gains an electron less that at which it loses one. It is given only at sites where every carrier is on or beside the defect, and the spin on the As changes in both steps with no bond between anions made or broken, so its mean needn't be the difference of the mean levels. A carrier counts as spread if under about half of it lies in a sphere of 15 atoms' volume. So small a cell can't hold a shallow, hydrogen-like state. A state with no unpaired electron is spin-restricted. Each method has its own state of each charge, which is the lowest that it found, except that one with a spread carrier has to be 0.7 eV lower to count, and one with a carrier trapped elsewhere 0.5 eV. Charges that weren't tried can be lower, as the film itself can trap further carriers. A bond is any contact within 0.45 Å of the covalent radii's sum that no third atom bridges at over 80°. Formation energies have the Fermi level at the method's own valence edge, and exchange atoms with black As and Si. They leave out what the glass itself gained, where undoing the defect shows a gain. If the As held all the change, its formal valence would be the charge plus 4. An atom's spin or share is that in its Voronoi cell.", "charges_tried": ["+1", "0", "−1"], "site": "5 of 6", "place_angstrom": [4.96, 5.73, 8.9], "bonds_of_the_Si_that_was_there_in_r2scan": "O at 1.62, O at 1.63, O at 1.64, O at 1.64 Å", "the_host_cells_atoms_by_number_of_bonds_in_r2scan": {"O": {"2": 72}, "Si": {"4": 36}}, "structure_before_relaxing_made_from_the_r2scan_host": {"lattice_angstrom": [[11.877, -0.06, -0.297], [-0.068, 11.385, -0.465], [-0.317, -0.476, 11.243]], "positions_angstrom": {"O1": [5.76, 6.25, 10.24], "O2": [6.48, -0.36, 7.38], "O3": [9.84, 4.15, 0.96], "O4": [4.8, 6.81, 7.69], "O5": [5.25, 3.54, -0.12], "O6": [11.4, 9.49, 7.95], "O7": [1.22, 1.02, 10.57], "O8": [0.94, 4.47, 8.99], "O9": [3.06, 2.71, 9.34], "O10": [4.76, 6.53, 3.7], "O11": [6.75, 5.13, 1.15], "O12": [8.39, 1.08, 6.36], "O13": [3.46, 5.29, 9.33], "O14": [11.2, 0.19, 5.59], "O15": [4.84, 10.05, 8.8], "O16": [8.43, 9.53, -0.23], "O17": [0.31, 7.93, 6.27], "O18": [10.52, 5.15, 7.31], "O19": [1.69, 4.62, 3.09], "O20": [1.73, 10.85, 5.32], "O21": [11.64, 9.66, 3.37], "O22": [7.74, 4.56, 10.16], "O23": [7.79, 10.16, 4.8], "O24": [3.38, 1.71, 6.04], "O25": [1.14, 8.69, 1.66], "O26": [3.09, -0.08, 7.99], "O27": [7.16, 10.96, 9.42], "O28": [11.54, 10.78, 1.01], "O29": [11.13, 3.67, 3.34], "O30": [5.88, 9.14, 3.41], "O31": [1.48, 3.14, 5.09], "O32": [8.21, 7.13, 0.59], "O33": [2.55, 6.49, 1.58], "O34": [5.38, 1.32, 9.15], "O35": [4.0, 4.14, 4.92], "O36": [0.9, 0.68, 3.74], "O37": [10.39, 8.42, 1.27], "O38": [9.08, 2.22, 2.79], "O39": [0.43, 2.06, 1.6], "O40": [10.5, 5.2, 9.89], "O41": [5.85, 4.47, 8.34], "O42": [8.43, 3.48, 5.41], "O43": [0.14, 6.98, 8.76], "O44": [8.76, 6.06, 5.4], "O45": [2.18, 11.55, 1.0], "O46": [9.72, 10.61, 9.69], "O47": [0.37, 5.49, 5.24], "O48": [2.37, 10.06, 9.78], "O49": [11.27, 2.87, 10.47], "O50": [2.61, 6.65, 6.09], "O51": [4.87, 4.12, 2.52], "O52": [2.78, 4.05, 7.15], "O53": [8.74, 4.79, 3.16], "O54": [9.83, 7.63, 7.18], "O55": [2.08, 3.88, 0.6], "O56": [8.58, 0.67, 0.89], "O57": [3.46, 8.61, 2.96], "O58": [8.94, 10.24, 7.17], "O59": [8.21, 9.15, 2.38], "O60": [2.93, 8.65, 7.65], "O61": [7.23, 0.16, 3.11], "O62": [4.5, 8.36, 5.51], "O63": [6.49, 4.88, 4.53], "O64": [12.04, 5.45, 0.88], "O65": [10.86, 0.6, 8.24], "O66": [10.53, 2.55, 6.63], "O67": [8.22, 3.13, 7.99], "O68": [8.02, 5.79, 7.86], "O69": [1.38, 7.4, 3.87], "O70": [1.12, 1.52, 7.31], "O71": [4.06, 1.26, -0.15], "O72": [6.72, 2.42, 1.75], "Si73": [2.38, 0.64, 6.76], "Si74": [1.17, 6.89, 5.38], "Si75": [8.08, 4.83, 4.62], "Si76": [5.0, 4.93, 3.92], "Si77": [8.91, 2.57, 6.63], "Si78": [0.38, 11.02, 4.43], "Si79": [1.68, 5.13, 1.58], "Si80": [2.34, -0.01, 11.17], "Si81": [11.41, 1.22, 6.86], "Si82": [0.97, 2.71, 0.21], "Si83": [2.16, 7.78, 2.51], "Si84": [0.64, 4.23, 4.26], "Si85": [2.52, 4.12, 8.73], "Si86": [3.27, 9.99, 8.44], "Si87": [7.87, 1.35, 2.16], "Si88": [11.62, 9.34, 1.76], "Si89": [11.41, 7.98, 7.39], "Si90": [5.91, 3.77, 1.33], "Si91": [10.19, 10.55, 8.15], "Si92": [8.62, 11.03, -0.79], "Si93": [7.47, 4.44, 8.57], "Si94": [5.99, -0.18, 8.91], "Si95": [4.7, 8.15, 3.91], "Si96": [9.28, 6.15, 6.92], "Si97": [3.75, 7.59, 6.74], "Si98": [-0.37, 5.43, 8.9], "Si99": [9.73, 3.69, 2.53], "Si100": [0.83, 0.6, 2.14], "Si101": [4.27, 1.99, 10.14], "Si102": [7.25, 6.03, -0.09], "Si103": [7.87, 10.96, 6.2], "Si104": [8.8, 8.56, 1.0], "Si105": [10.65, 4.21, 11.17], "Si106": [7.23, 10.04, 3.3], "Si107": [2.95, 3.27, 5.77], "As108": [4.96, 5.73, 8.9]}}, "gap_in_hse06_ev": 7.45, "gap_in_r2scan_ev": 6.3, "levels": [{"charges": "+1/0", "above_valence_edge_in_hse06_ev": 3.62, "below_conduction_edge_in_hse06_ev": 3.83, "above_valence_edge_in_r2scan_ev": 2.61}, {"charges": "0/−1", "above_valence_edge_in_hse06_ev": 3.86, "below_conduction_edge_in_hse06_ev": 3.59, "above_valence_edge_in_r2scan_ev": 2.98}], "vertical_levels": [{"from_charge": "+1", "to_charge": "0", "above_valence_edge_in_hse06_ev": 6.26, "below_conduction_edge_in_hse06_ev": 1.19}, {"from_charge": "0", "to_charge": "+1", "above_valence_edge_in_hse06_ev": 0.92, "below_conduction_edge_in_hse06_ev": 6.53}, {"from_charge": "0", "to_charge": "−1", "above_valence_edge_in_hse06_ev": 5.68, "below_conduction_edge_in_hse06_ev": 1.77}, {"from_charge": "−1", "to_charge": "0", "above_valence_edge_in_hse06_ev": 2.35, "below_conduction_edge_in_hse06_ev": 5.1}], "u_by_charge_in_hse06_ev": {"0": 0.24}, "states_in_hse06": [{"charge": "+1", "unpaired_electrons": 0, "lowest_of_the_charges_tried_at_fermi_levels": "below 3.62 eV", "formation_energy_in_r2scan_ev": 3.78, "correction_included_in_hse06_ev": 0.51, "bonds_of_the_added_As": "O at 1.68, O at 1.68, O at 1.69, O at 1.70 Å", "unpaired_electrons_tried_in_either_method": [0], "starts": {"HSE06": 1, "r²SCAN": 7}, "largest_force_ev_per_angstrom": 0.006}, {"charge": "0", "unpaired_electrons": 1, "carriers": "on or beside the defect", "lowest_of_the_charges_tried_at_fermi_levels": "above 3.62 eV and below 3.86 eV", "formation_energy_in_r2scan_ev": 6.39, "bonds_of_the_added_As": "O at 1.74, O at 1.76, O at 1.85, O at 1.86 Å", "atoms_with_most_spin": [{"atom": "As108", "spin": 0.41}, {"atom": "O4", "spin": 0.22, "from_the_added_atom_angstrom": 1.9, "bonds": "Si at 1.62, As at 1.85 Å"}, {"atom": "O1", "spin": 0.21, "from_the_added_atom_angstrom": 1.9, "bonds": "Si at 1.63, As at 1.86 Å"}], "unpaired_electrons_tried_in_either_method": [1], "starts": {"HSE06": 1, "r²SCAN": 10}, "largest_force_ev_per_angstrom": 0.035, "relaxed_positions_of_atoms_that_moved_over_0.15_angstrom": {"O1": [5.68, 6.09, 10.72], "O4": [4.77, 6.62, 7.25], "O11": [6.98, 4.88, 1.3], "O32": [8.3, 7.03, 0.77], "O41": [5.86, 4.56, 8.47], "O47": [0.26, 5.54, 5.09], "O50": [2.48, 6.69, 5.96], "O53": [8.89, 4.81, 3.24], "O62": [4.36, 8.45, 5.38], "O72": [6.63, 2.25, 1.79], "Si74": [1.06, 6.93, 5.25], "Si97": [3.67, 7.59, 6.57], "Si102": [7.34, 5.91, 0.12], "As108": [5.02, 6.02, 8.98]}}, {"charge": "−1", "unpaired_electrons": 0, "carriers": "on or beside the defect", "lowest_of_the_charges_tried_at_fermi_levels": "above 3.86 eV", "formation_energy_in_r2scan_ev": 9.37, "correction_included_in_hse06_ev": 0.34, "bonds_of_the_added_As": "O at 1.80, O at 1.84, O at 2.00, O at 2.02 Å", "unpaired_electrons_tried_in_either_method": [0, 2], "starts": {"HSE06": 1, "r²SCAN": 19}, "largest_force_ev_per_angstrom": 0.02, "relaxed_positions_of_atoms_that_moved_over_0.15_angstrom": {"O1": [5.69, 5.96, 10.96], "O4": [4.73, 6.59, 7.13], "O5": [5.36, 3.46, -0.05], "O9": [3.21, 2.86, 9.35], "O11": [7.15, 4.69, 1.37], "O12": [8.3, 1.06, 6.49], "O13": [3.47, 5.52, 9.38], "O16": [8.43, 9.37, -0.13], "O17": [0.19, 7.98, 6.11], "O20": [1.73, 10.98, 5.21], "O22": [7.87, 4.56, 10.28], "O25": [1.17, 8.78, 1.51], "O27": [7.09, 10.77, 9.49], "O29": [11.22, 3.51, 3.26], "O31": [1.49, 3.29, 5.16], "O32": [8.38, 6.93, 0.87], "O36": [0.86, 0.79, 3.63], "O39": [0.35, 2.07, 1.45], "O40": [10.61, 5.33, 9.91], "O41": [5.88, 4.69, 8.55], "O43": [0.23, 7.02, 8.65], "O44": [8.72, 5.98, 5.53], "O47": [0.21, 5.58, 5.0], "O48": [2.28, 10.08, 9.66], "O50": [2.44, 6.69, 5.87], "O53": [8.97, 4.79, 3.3], "O57": [3.5, 8.59, 2.73], "O59": [8.32, 9.06, 2.5], "O61": [7.34, 0.06, 3.17], "O62": [4.27, 8.49, 5.3], "O68": [8.13, 5.86, 8.06], "O69": [1.3, 7.48, 3.67], "O72": [6.58, 2.14, 1.85], "Si74": [1.03, 6.96, 5.17], "Si83": [2.15, 7.81, 2.34], "Si85": [2.66, 4.29, 8.76], "Si90": [5.98, 3.59, 1.42], "Si92": [8.59, 10.86, -0.75], "Si93": [7.47, 4.53, 8.72], "Si97": [3.66, 7.56, 6.5], "Si102": [7.37, 5.82, 0.23], "Si104": [8.86, 8.43, 1.12], "As108": [5.08, 6.27, 9.06]}}], "notes_on_the_results": {"warnings": ["HSE06 often shares a hole between two O in silica, as at five of our six sites of Al there, where spin resonance finds it on one."]}}